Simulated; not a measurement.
{"formula": "Rb2PdTe2", "space_group": "Immm", "property": "lattice thermal conductivity", "of": {"temperature_K": 300}, "method": {"name": "the phonons' Boltzmann equation with three-phonon, four-phonon and isotope scattering, and wave-like tunnelling between branches, on forces from r²SCAN+rVV10", "program": "The DFT code, phono3py 4.13 and FourPhonon 1.3, with our own scripts for the force constants", "known_error": "In our test of r²SCAN near 300 K on 44 crystals that are bonded in three dimensions, it lay typically 13% above single crystals' measured values and 50% above polycrystals', and one in ten was off by a factor of 2."}, "notes": ["The crystal is taken as perfectly ordered, and any mixing of its elements on one kind of site, as in a solid solution, would usually lower the conductivity, and greatly if their masses differ widely.", "The conductivity is a mean over directions, for the perfect lattice as it is at 0 K, whether or not that survives to this temperature.", "The force constants were fitted to the forces in 138 randomly displaced supercells, with Born charges found by perturbation theory with r²SCAN.", "The strongest bonds set the cubic forces' share, which says little of a loosely held atom.", "The carriers' medians are weighted by the heat that each mode carries, and that of the free path needn't be the product of the other two. These medians follow whichever modes still carry the heat, so more scattering can raise them.", "The carriers' speed along a direction is only its part that way, and the figures that name no direction are of the mean.", "Branches are counted from the lowest at each wavevector.", "The phonons' mesh has 2,394 wavevectors, and a listed mode's share of the heat is that of all its equivalent wavevectors together. The modes nearest Γ also stand for the longer waves that the mesh misses, so their shares, and those of the lowest frequencies, depend on the mesh.", "Tunnelling between branches is in the conductivity, and is left out of the shares of the heat and of the medians.", "Wavevectors q are in the reciprocal axes of the conventional cell.", "The values leave out spin–orbit coupling.", "The remaining notes are on the crystal's structure and ground state.", "Without spin–orbit coupling, a narrow gap in r²SCAN+rVV10 of a compound of Sb, Te, Hg or Tl can be too wide as well as too narrow.", "With spin–orbit coupling a gap in r²SCAN+rVV10 is usually too narrow, so it needn't be nearer the real one than the gap without."], "caution": "Some of these results are doubtful; see the notes after them.", "structure": {"cell": {"a": 4.028, "b": 8.082, "c": 10.614}, "sites": [["Rb", "4i", 0, 0, 0.3013], ["Pd", "2b", 0, 0.5, 0.5], ["Te", "4g", 0, 0.2155, 0]], "relaxed_in": "r²SCAN+rVV10", "starting_structure": "a calculated one from the Materials Project"}, "values": {"conductivity_W_per_m_K": 1.7, "conductivity_by_axis_W_per_m_K": {"a": 2.9, "b": 1.2, "c": 1.1}, "isotopically_pure_conductivity_W_per_m_K": 1.7, "conductivity_in_100_nm_grains_W_per_m_K": 1.3, "conductivity_by_axis_within_one_100_nm_grain_W_per_m_K": {"a": 2.1, "b": 0.88, "c": 0.83}, "frequency_below_which_heat_is_carried_in_100_nm_grains_cm-1": {"50%": 36, "90%": 73}, "percent_of_heat_by_the_lowest_three_branches_in_100_nm_grains": 72, "lattice_thermal_diffusivity_mm2_per_s": 1.5, "isochoric_heat_capacity_MJ_per_m3_K": 1.17, "heat_carriers": {"median_free_path_nm": 19, "median_speed_km_per_s": 1.8, "median_lifetime_ps": 10, "percent_of_heat_capacity_that_carries_half_the_heat": 1.6}, "heat_carriers_along_the_best_direction": {"median_speed_km_per_s": 2.0, "median_lifetime_ps": 9.7, "percent_of_heat_capacity_that_carries_half_the_heat": 0.77}, "heat_carriers_along_the_worst_direction": {"median_speed_km_per_s": 1.3, "median_lifetime_ps": 12, "percent_of_heat_capacity_that_carries_half_the_heat": 0.54}, "frequency_below_which_heat_is_carried_cm-1": {"50%": 31, "90%": 68}, "percent_of_heat_by_frequency_cm-1": {"0 to 10": 6, "10 to 20": 30, "20 to 30": 13, "30 to 40": 17, "40 to 50": 11, "50 to 60": 8, "60 to 70": 6, "70 to 80": 4, "over 80": 5}, "percent_of_heat_by_branch": {"1": 32, "2": 23, "3": 25, "4": 6, "5": 4, "6": 4, "7 to 15": 7}, "modes_that_carry_the_most_heat": [{"branch": 3, "at": "q = (1/19, 0, 0)", "equivalent_wavevectors": 2, "frequency_cm-1": 16, "speed_km_per_s": 3.7, "lifetime_ps": 130, "percent_of_heat": 4.0}, {"branch": 3, "at": "q = (1/19, 0, 1/7)", "equivalent_wavevectors": 4, "frequency_cm-1": 17, "speed_km_per_s": 3.4, "lifetime_ps": 69, "percent_of_heat": 3.1}, {"branch": 2, "at": "q = (0, 1/9, 1/7)", "equivalent_wavevectors": 4, "frequency_cm-1": 10, "speed_km_per_s": 1.5, "lifetime_ps": 240, "percent_of_heat": 2.2}, {"branch": 1, "at": "q = (1/19, 0, 2/7)", "equivalent_wavevectors": 4, "frequency_cm-1": 16, "speed_km_per_s": 3.3, "lifetime_ps": 46, "percent_of_heat": 1.6}, {"branch": 3, "at": "q = (0, 1/9, 0)", "equivalent_wavevectors": 2, "frequency_cm-1": 12, "speed_km_per_s": 2.6, "lifetime_ps": 94, "percent_of_heat": 1.5}, {"branch": 2, "at": "q = (1/19, 0, 1/7)", "equivalent_wavevectors": 4, "frequency_cm-1": 12, "speed_km_per_s": 2.4, "lifetime_ps": 64, "percent_of_heat": 1.5}, {"branch": 2, "at": "q = (1/19, 1/9, 0)", "equivalent_wavevectors": 4, "frequency_cm-1": 11, "speed_km_per_s": 1.7, "lifetime_ps": 120, "percent_of_heat": 1.3}, {"branch": 1, "at": "q = (1/19, 0, 3/7)", "equivalent_wavevectors": 4, "frequency_cm-1": 17, "speed_km_per_s": 3.5, "lifetime_ps": 37, "percent_of_heat": 1.2}], "heat_capacity_weighted_anharmonic_linewidth_percent_of_frequency": 2.7, "cubic_forces_at_classical_thermal_displacements_percent_of_harmonic": 23, "four_phonon_percent_of_heat_carrying_phonons_scattering": 13, "tunnelling_percent_of_conductivity": 4}, "ground_state": {"method": "r²SCAN+rVV10", "program": "dft", "energy_above_hull_meV_per_atom": 0, "magnetic_order": "none"}, "notes_on_the_results": {"notes": ["The conductivity would be 17% higher without four-phonon scattering, and 3% lower in the relaxation-time approximation.", "Our own correction for the longest sound waves, which phono3py's mesh samples poorly, gives 8% of the conductivity.", "The grains' walls are taken to scatter every phonon. The conductivity in grains includes 0.06 W/(m K) of tunnelling, which was calculated again with the walls' scattering added to the modes' widths. The values by axis within one grain include tunnelling.", "Tunnelling isn't calculated again for the mean values without four-phonon scattering and with one isotope of each element, but is held at 0.06 W/(m K).", "By the fitted force constants, the lowest optical mode at Γ is 43 cm⁻¹, with 62% of its kinetic energy on Te and 38% on Rb; and the lowest mode of the waves that double the cell, at the zone-boundary point q = (0, 0, 1), is 3 cm⁻¹, moving the atoms mostly along a, with 51% of its kinetic energy on Te, 30% on Rb and 19% on Pd. Under 40 cm⁻¹ the fit can be off by tens of cm⁻¹, and can hide a weak instability. A mode can be low because its atoms are heavy, so these shares needn't show which atom is held most loosely.", "In its harmonic spectrum, by frozen waves, a mode at Γ or on the zone's boundary is too soft, beside the calculation's noise, to be sure of its frequency or that it's real."]}, "run_times": {"this_property": ["Drawing of randomly displaced supercells: 1 s on 4 vCPUs (Intel Xeon).", "r²SCAN+rVV10 single point, 78 runs: from 17 s (20 atoms, 8 k-points) to 39 s (25 atoms, 2×2×2 k-mesh) on 4 vCPUs (AMD EPYC), summing to 32 min.", "r²SCAN+rVV10 single point, 64 runs: from 9 s (30 atoms, 6 k-points) to 29 s (30 atoms, 18 k-points) on 16 vCPUs (AMD EPYC), summing to 15 min.", "r²SCAN DFPT permittivity and Born charges with their ground state (5 atoms, 135 k-points, 648-point k-mesh for the density and further k-points of its own for the field's response): 38 s on 16 vCPUs (AMD EPYC).", "phono3py and FourPhonon, phonon Boltzmann transport with three-phonon scattering and randomly sampled four-phonon processes, after a fit of force constants to given forces (5 atoms, 2,394 three-phonon q-points): 5.9 min on 16 vCPUs (AMD EPYC).", "Together these used 7.8 vCPU-hours."]}}